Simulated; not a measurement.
{"formula": "SrBiO2Cl", "space_group": "Cmcm", "property": "band gap under pressure", "method": {"name": "r²SCAN, from cells of slightly less and more volume with the shape and atoms relaxed, at 0 K", "program": "dft", "known_error": "In our tests of r²SCAN on nine mostly stiff crystals without moments, the gap's dE/d ln V was on average 1.0 eV from the measured one and its dE/dP 7 meV per GPa, though a soft crystal's error per GPa can be many times that."}, "notes": ["The slopes leave out spin–orbit coupling, which can change them.", "The remaining notes are on the crystal's structure and ground state.", "With spin–orbit coupling a gap in r²SCAN is usually too narrow, so it needn't be nearer the real one than the gap without."], "caution": "Some of these results are doubtful; see the notes after them.", "structure": {"cell": {"a": 5.734, "b": 12.461, "c": 5.612}, "sites": [["Sr", "4c", 0, 0.1096, 0.25], ["Bi", "4c", 0, 0.4182, 0.25], ["O", "8e", 0.267, 0, 0], ["Cl", "4c", 0, 0.7556, 0.25]], "relaxed_in": "r²SCAN", "starting_structure": "a calculated one from the Materials Project"}, "values": {"gap_slope_with_pressure_meV_per_GPa": 12.1, "gap_slope_with_log_volume_eV": -0.5, "least_direct_gap_slope_with_log_volume_eV": -2.02, "hydrostatic_bulk_modulus_GPa": 41.7}, "ground_state": {"method": "r²SCAN", "program": "dft", "energy_above_hull_meV_per_atom": 0, "band_gap_eV": 3.87, "band_gap_with_spin_orbit_eV": 3.58, "magnetic_order": "none"}, "notes_on_the_results": {"notes": ["With 2% less and more volume (steps of 0.02 in ln V), and the shape and atoms relaxed, the pressure changes by +0.88 and −0.79 GPa, which is a bulk modulus of 41.7 GPa. Each 1% of volume changes a by 0.22%, b by 0.63% and c by 0.15%.", "The r²SCAN gap changes by +13 meV when squeezed and by −7 meV when stretched, so dE/d ln V is −0.50 eV and dE/dP is 12.1 meV per GPa. The two sides differ, so that slope is rough.", "The least direct gap changes by +41 meV when squeezed and by −40 meV when stretched, so its dE/d ln V is −2.02 eV and its dE/dP is 48.4 meV per GPa.", "A slope of under 1 eV in the volume is within the method's error, so even its sign is unsure.", "The remaining notes are on the crystal's structure and ground state.", "Without spin–orbit coupling, a wide gap in r²SCAN of an oxide of Bi is typically within about 10% of the measured edge of absorption."]}, "run_times": {"this_property": ["r²SCAN relaxation in a fixed cell, 6 runs (10 atoms, 200 k-points): from 9 s (2 steps) to 20 s (4 steps) on 16 vCPUs (AMD EPYC), summing to 74 s.", "r²SCAN single point with band energies, 3 runs (10 atoms, 48 k-points, bands at 37 k-points): 11 to 12 s each on 4 vCPUs (AMD EPYC), summing to 35 s.", "Together these used 22 vCPU-minutes."]}}